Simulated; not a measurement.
{"formula": "CaSe", "space_group": "Fm-3m", "property": "relaxed structure and ground state", "method": {"name": "BLYP", "program": "dft", "in_general": "The crystal is relaxed with density functional theory in a plane-wave PAW code, using BLYP, a GGA functional, with spin. DFT starts from a learned potential's guess (PET-MAD or PET-OMat) where that lies near the starting structure, and from the starting structure too where the guess goes far. A few collinear magnetic orders are tried wherever a moment survives, and the relaxation keeps the starting symmetry unless such an order lowers it. All this is at 0 K, for perfectly ordered crystals, without zero-point energy, spin–orbit coupling, a Hubbard U or long-range dispersion forces."}, "structure": {"cell": {"a": 6.04}, "sites": [["Ca", "4a", 0, 0, 0], ["Se", "4b", 0.5, 0.5, 0.5]], "relaxed_in": "BLYP", "starting_structure": "a measured one from the Crystallography Open Database", "before_relaxation": {"space_group": "Fm-3m", "cell": {"a": 5.91}, "sites": [["Ca", "4a", 0, 0, 0], ["Se", "4b", 0.5, 0.5, 0.5]]}}, "values": {"volume_Å3_per_atom": 27.54, "density_g_per_cm3": 3.59, "formation_energy_eV_per_atom": -2.135, "band_gap_eV": 2.27, "least_direct_gap_eV": 3.11, "magnetic_order": "none"}, "measured": ["Measured at an unlisted temperature: a = 5.910 Å (Wyckoff, Crystal Structures, volume 1, 1963; COD 9008607). That cell is probably in the old kX units, and so may be 0.2% too short. The relaxed volume is 6.8% larger."], "notes_on_the_results": {"notes": ["Relaxed CaSe: space group Fm-3m, 2 atoms in the primitive cell, 27.54 Å³ per atom, 3.59 g/cm³", "Neighbours: Ca has 6 Se at 3.02 Å [CaSe₆ octahedron]. Se has 6 Ca at 3.02 Å.", "Formation energy: −2.135 eV per atom, from fcc Ca (space group Fm-3m) and trigonal Se (space group P3_121).", "Magnetism: no moments survive from a start with parallel spins.", "Band gap (BLYP): 2.27 eV, indirect, from Γ to X. The least direct gap is 3.11 eV, at X."]}, "run_times": {"this_calculation": ["The learned potential PET-MAD, first guess at the structure, which DFT may not use (2 atoms): 12 s on 4 vCPUs (Intel Xeon).", "BLYP single point, 2 runs (2 atoms): 1 s (9×9×9 k-mesh) and 2 s (6×6×6 k-mesh, spin-polarised) on 4 vCPUs (Intel Xeon).", "BLYP relaxation (2 atoms, 6×6×6 k-mesh, 5 steps): 2 s on 4 vCPUs (Intel Xeon).", "BLYP single point with band energies, 2 runs (2 atoms, 6×6×6 k-mesh): 1 s (bands at 46 k-points) and 1 s (bands at 6 k-points) on 4 vCPUs (Intel Xeon).", "Together these used 76 vCPU-seconds."]}}